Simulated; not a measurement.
{"formula": "MnMoO4", "space_group": "P2/c", "property": "the electronic and static permittivities, Born charges and optical vibrations at Γ", "method": {"name": "the dielectric response, starting from the crystal as relaxed in r²SCAN0", "program": "our DFT code", "run_in": "r²SCAN, with HSE06's ε∞", "as_run": ["A magnet's response isn't set up here in r²SCAN0, so the crystal was relaxed again in r²SCAN. Its cell is then 1.0% smaller, and its gap on the k-mesh is 1.23 eV."], "in_general": "Perturbation theory gives the electronic permittivity and, except in most magnets, the Born charges. Where it can't take the ground state's functional, another stands in. Harmonic vibrations give the ions' part. Against measurements, r²SCAN's electronic permittivity was typically 5% off (HSE06's 2%), at worst 31% high or 66% low, and the top frequency 3%. Across 120 crystals, r²SCAN's static permittivity was typically 4% off below 20, and 21% above. Our DFT code gives the electrons' response and force constants. A repeat uses VASP. Our own scripts take slopes where runs give only forces or Berry phases, impose symmetry and sum rules, find the modes, and apply Gonze and Lee's formulas.", "caveats": ["Our DFT code calculated the vibrations at Γ and the Born charges in r²SCAN, from the forces and the Berry phases with atoms moved, for the relaxed crystal, in its magnetic order. Perturbation theory here doesn't take that functional with spin, so the electronic permittivity is HSE06's, on the same structure. In our tests HSE06's electronic permittivity was 5% below the measured one in MnO, and 7 to 25% below PBEsol+U's in four oxides.", "This is the dense wolframite form. The usual form is in C2/m, and is calculated apart."]}, "notes": ["Our DFT code calculated the vibrations at Γ and the Born charges in r²SCAN, from the forces and the Berry phases with atoms moved, for the relaxed crystal, in its magnetic order. Perturbation theory here doesn't take that functional with spin, so the electronic permittivity is HSE06's, on the same structure. In our tests HSE06's electronic permittivity was 5% below the measured one in MnO, and 7 to 25% below PBEsol+U's in four oxides."], "values": {"electronic_permittivity": "6.14 (in HSE06, on the structure from r²SCAN)", "static_permittivity": 17.5, "refractive_index": "2.478 (in HSE06, on the structure from r²SCAN)", "birefringence": "0.274 (in HSE06, on the structure from r²SCAN)", "lowest_optical_vibration_at_Γ_in_cm⁻¹": "108 (in r²SCAN)", "highest_vibration_at_Γ_without_the_longitudinal_shift_in_cm⁻¹": "785 (in r²SCAN)", "highest_vibration_at_Γ_with_the_longitudinal_shift_in_cm⁻¹": 849}, "structure": {"cell": {"a": 4.798, "b": 5.744, "c": 4.918, "beta": 90.58}, "sites": [["Mn", "2e", 0, 0.1913, 0.25], ["Mo", "2f", 0.5, 0.6879, 0.25], ["O", "4g", 0.2516, 0.1253, 0.6028], ["O", "4g", 0.2887, 0.398, 0.0507]], "relaxed_in": "r²SCAN0", "starting_structure": "a calculated one from the Materials Project"}, "notes_on_the_results": {"notes": ["A magnet's response isn't set up here in r²SCAN0, so the crystal was relaxed again in r²SCAN. Its cell is then 1.0% smaller, and its gap on the k-mesh is 1.23 eV.", "Electronic permittivity ε∞, with the ions held: 5.39 along b, and from 6.31 to 6.73 in the plane of a and c, with a mean of 6.14. Well below the gap and above the vibrations, the mean gives a refractive index of 2.478, and the birefringence is 0.274.", "Born charges in e, as means over directions: Mn +2.64 (principal values +2.32, +2.43 and +3.16), Mo +6.39 (principal values +5.60, +5.63 and +7.94), O1 −2.02 (principal values −3.81, −1.30 and −0.95), O2 −2.49 (principal values −4.19, −2.33 and −0.96).", "Static permittivity, with the ions free and the cell held: 12.8 along b, and from 16.5 to 23.1 in the plane of a and c, with a mean of 17.5. Of the 11.3 that the ions add to the mean, 2.02 comes from the vibration at 248 cm⁻¹ (kinetic energy 65% O and 31% Mo), 1.71 from that at 539 cm⁻¹ (82% O and 18% Mo) and 1.51 from that at 273 cm⁻¹ (78% O and 12% Mo). The lowest vibration that adds 0.1 or more is at 159 cm⁻¹ (59% O and 35% Mn), and adds 1.05. The polar vibrations' mean frequency, weighted by what each adds and taken over inverse squares, is 261 cm⁻¹.", "Optical vibrations at Γ, without the longitudinal shift, run from 108 to 785 cm⁻¹, and number 33. The lowest one's kinetic energy is 66% Mo, 20% Mn and 13% O, and the highest one's 90% O. With the field that a long polar wave brings, the highest frequency in any direction is 849 cm⁻¹, and that vibration's kinetic energy is 79% O and 21% Mo.", "For comparison, the crystal was relaxed again and calculated wholly in PBEsol, with a U of 3.9 eV on Mn and 4.38 eV on Mo. Its volume there is 2.4% larger. That gives a mean electronic permittivity of 6.31 and a static one of 18.2, with the lowest vibration at 97 cm⁻¹."]}, "run_times": {"this_calculation": ["Our DFT code, r²SCAN single point (24 atoms, 36 k-points, spin-polarised): 26 s on 4 vCPUs (Intel Xeon).", "Our DFT code, r²SCAN single point (24 atoms, 144 k-points, spin-polarised): 16 s on 16 vCPUs (AMD EPYC).", "Our DFT code, r²SCAN relaxation (24 atoms, 36 k-points, spin-polarised, 7 steps): 14 s on 16 vCPUs (AMD EPYC).", "Our DFT code, r²SCAN single point with band energies, 4 runs (24 atoms, 144 k-points, spin-polarised): from 23 s (bands at 50 k-points) to 2.5 min (bands at 94 k-points) on 16 vCPUs, summing to 3.8 min.", "Our DFT code, r²SCAN finite-difference Γ-point phonons with their ground state (24 atoms, 90 k-points, spin-polarised): 18 min on 16 vCPUs (AMD EPYC).", "Our DFT code, r²SCAN single point with Berry-phase polarisation, 19 runs (24 atoms, 224 k-points, spin-polarised): 83 s to 13 min each on 16 vCPUs, summing to 83 min.", "Our DFT code, HSE06 single point (24 atoms, 36 k-points, spin-polarised): 59 s on 16 vCPUs (AMD EPYC).", "Our DFT code, HSE06 DFPT permittivity and Born charges with their ground state (24 atoms, 36 k-points, spin-polarised): 41 min on 32 vCPUs (Intel Xeon).", "Our DFT code, PBEsol+U single point (24 atoms, 36 k-points, spin-polarised): 23 s on 4 vCPUs (Intel Xeon).", "Our DFT code, PBEsol+U single point (24 atoms, 144 k-points, spin-polarised): 14 s on 16 vCPUs (AMD EPYC).", "Our DFT code, PBEsol+U relaxation (24 atoms, 36 k-points, spin-polarised, 7 steps): 12 s on 16 vCPUs (AMD EPYC).", "Our DFT code, PBEsol+U single point with band energies, 3 runs (24 atoms, 144 k-points, spin-polarised): from 19 s (bands at 20 k-points) to 30 s (bands at 94 k-points) on 16 vCPUs (AMD EPYC), summing to 70 s.", "Our DFT code, PBEsol+U DFPT Γ-point phonons, permittivity and Born charges with their ground state (24 atoms, 75 k-points, 144-point k-mesh for the field's response in a reduced basis, spin-polarised): 32 min on 16 vCPUs (AMD EPYC).", "Together these used 59 vCPU-hours."]}}